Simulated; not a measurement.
{"formula": "Tl2TeS8", "space_group": "P-1", "property": "refractive index and optical absorption", "method": {"name": "r²SCAN+rVV10 by independent particles, moved to HSE06's gap, without excitons, local fields, phonons or spin–orbit coupling", "program": "dft", "known_error": "In our tests on 54 crystals with direct gaps over 1.2 eV, it missed the refractive index measured below the gap by 3% on average, while Abbe numbers were about a quarter too high, and absorption near the edge was often only half the measured."}, "notes": ["If p, d or f levels of Tl and Te form a band edge, spin–orbit coupling mixes them, which can brighten a weak or forbidden transition, though not one that parity forbids, and can shrink the spread between polarisations.", "The onsets share the error of HSE06's gap. In our tests on 150 semiconductors to which it gave 1 to 4 eV, HSE06 missed the measured gap by 0.3 eV on average, and was up to about 1 eV too narrow in ionic ones.", "Coordinates of k are in the reciprocal axes of the conventional cell.", "The remaining notes are on the crystal's structure and ground state.", "The gap in r²SCAN+rVV10 is typically 20 to 30% too narrow, by our tests."], "caution": "Some of these results are doubtful; see the notes after them.", "structure": {"cell": {"a": 6.235, "b": 5.963, "c": 9.079, "alpha": 86.11, "beta": 105.93, "gamma": 106.52}, "sites": [["Tl", "2i", 0.4066, 0.063, 0.6757], ["Te", "1a", 0, 0, 0], ["S", "2i", 0.0994, 0.0536, 0.3027], ["S", "2i", 0.1897, 0.4187, 0.3089], ["S", "2i", 0.1841, 0.5101, 0.5163], ["S", "2i", 0.4597, 0.1557, 0.0125]], "relaxed_in": "r²SCAN+rVV10", "starting_structure": "a calculated one from the Alexandria database"}, "values": {"refractive_index_at_long_wavelengths": 2.71, "electronic_permittivity": 7.35, "refractive_index_at_589_nm": 3.23, "refractive_index_at_589_nm_by_polarisation": {"at 31° from b": 2.67, "at 55° from a": 3.33, "at 35° from a": 3.63}, "birefringence_at_long_wavelengths": 0.676, "birefringence_at_589_nm": 0.952, "abbe_number": null, "onset_of_direct_absorption_at_1_per_μm_eV": 2.04, "onset_above_band_gap_eV": 0.12, "onset_of_direct_absorption_at_10_per_μm_eV": 2.59, "direct_absorption_at_589_nm_per_μm": 1.6, "efficiency_of_an_ideal_solar_cell_0.5_μm_thick_by_direct_absorption_percent": 20.3}, "ground_state": {"method": "r²SCAN+rVV10", "program": "dft", "energy_above_hull_meV_per_atom": 86, "magnetic_order": "none"}, "notes_on_the_results": {"notes": ["Every transition is moved up by 0.49 eV, which makes the least direct gap 1.98 eV, as in HSE06. The band gap in HSE06 is 1.92 eV, and without phonons nothing is absorbed between the two.", "The transition across r²SCAN+rVV10's least direct gap, at a point near k = (−0.05, 0.41, 0.25), is weak: its Kane energy 2|p|²/m is 0.15 eV, as a mean over polarisations. The first transition at that point whose mean Kane energy is 1 eV or more lies 0.94 eV higher.", "Some polarisation reaches 1 per μm at 1.99 eV, and at 2.33 eV all of them do, a spread of 0.33 eV. The first polarisation lies perpendicular to the bc plane and the last at 18° from c, 81° apart.", "Up to 9 eV, the mean ε₂, smoothed by 0.1 eV, has a peak of 11 at 3.1 eV.", "Light of 589 nm lies above the direct gap, so the index there is the real part of a complex one, which we haven't tested and which can change fast with the wavelength. The mean index rises by 0.5991 from 656 to 486 nm, for an Abbe number of 3.7, which doesn't count, since the crystal absorbs at or near those wavelengths.", "Sunlight (AM1.5G) offers 16.5 mA/cm² above the band gap of 1.92 eV, of which a film 500 nm thick on a mirror, with no reflection at its front, absorbs 13.6 by direct transitions. With only the radiative loss of a perfect absorber with that gap, a film's efficiency would be 20.3%.", "The remaining notes are on the crystal's structure and ground state.", "The crystal's strongest bonds, judged by their lengths, formed layers before its relaxation, and now form a three-dimensional network."]}, "run_times": {"this_property": ["HSE06 single point with band energies (11 atoms, 60 k-points, bands at 12 k-points): 23 s on 32 vCPUs (Intel Xeon).", "r²SCAN+rVV10 single point with independent-particle optics (11 atoms, 60 k-points, 101 bands, k·p interpolation between the k-points): 16 s on 16 vCPUs (Intel Xeon).", "r²SCAN+rVV10 single point with independent-particle optics (11 atoms, 60 k-points, 1 k-point for the optics, 18 empty bands): 17 s on 16 vCPUs (Intel Xeon).", "Together these used 21 vCPU-minutes."]}}